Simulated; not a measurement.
{"title": "On LaCl₃(10-10), one La atom takes 1 I in exchange for the surface's halide", "sort": "ligand exchange", "process": "A model of a step in thermal atomic layer etching. Materials and reagents are varied systematically, so this pair needn't be a known or workable etch.", "surface": "LaCl₃(10-10). The reacting atom is one of the top La atoms, chosen for its low coordination. It starts with 8 Cl as neighbours, of which no Cl is terminal.", "notation": "Each energy is that of its equation's right side less the left, so it's negative where energy is released. What isn't in square brackets is a gas.", "series": [{"series": "On chlorides, heavier halides and chlorinated surfaces, a metal atom takes 1 I in exchange for the surface's halide", "what_changes": "the surface", "here": "LaCl₃(10-10)"}, {"series": "On LaCl₃(10-10), one La atom takes 1 of an anionic ligand in exchange for the surface's halide", "what_changes": "the ligand", "here": "I"}, {"series": "On LaCl₃(10-10), one La atom takes one I after another", "what_changes": "their number", "here": 1}], "method": {"slab": "The slab was cut from the crystal, at r²SCAN+rVV10's lattice, as a stoichiometric and nonpolar one whose ending the learned potential PET-MAD chose. Both its sides were relaxed in r²SCAN+rVV10 before its lowest atoms were held. For this record DFT relaxed all but the 24 held atoms of the slab's 96 (La₂₄Cl₇₂), in a periodic cell of 14.92 by 15.09 Å at 60° (1.96 nm²) that is 32.5 Å high.", "dft": "Plane-wave PAW DFT in our DFT code, with a cutoff of 570 eV (around which the plane waves fade out), the Γ point alone, Gaussian smearing of 0.02 eV and a dipole correction. Each gas is one molecule in a box, at the same cutoff. Structures were converged on r²SCAN+rVV10's own forces, to 0.03 eV/Å unless a doubt says otherwise, by our optimiser, in which a learned potential only chooses the next point. Each energy is then a single point with a search for lower electronic states, magnetic ones included. The values in HSE06-D3(BJ), rev-vdW-DF2, RPBE and ωB97M-V are such single points on r²SCAN+rVV10's structures, and not those methods' own minima or saddles. RPBE has no dispersion term, so can put a state that dispersion binds, as it does a large adsorbed molecule, far too high.", "search": "Each changed surface was searched with the potential PET-MAD-S 1.6, learned from r²SCAN without spin, with D3(BJ) added, in 144 to 480 relaxations from random starts, short hot dynamics, ligands placed anew and hops of anions. Only forms in which every ligand is whole and bonded to the reacting atom, and no other metal atom has moved by over 1.6 Å, were counted. Those counts include a deeper search, from new starts and with more moves of anions, for the surface without its La atom and 3 Cl. The vacancy was also searched without the limit on moves, which gained 0.1 eV at most. Molecules' shapes and spins were searched with the learned potential OrbMol-v2. DFT relaxed the lowest one or few of each, and its own lowest is given. A lower form may exist.", "crystal": "The bulk crystal is LaCl₃ in the space group P6_3/m, relaxed in r²SCAN+rVV10, with a 4×4×5 mesh of k-points."}, "known_errors": ["This sort missed our check against the temperatures at which chlorosilanes and TiCl₄ begin to etch fluoride powders, which tests only an order. Over 17 cases, the energy of an atom's whole removal from one flat face in r²SCAN+rVV10 put 28 of 38 like pairs (74%) in the measured order, where the mark was 75% and chance gives 50%. Those cases rest on seven slabs, and no other ligand or sort of surface was tested.", "A search with twice the effort and another seed led DFT to a form of one of the changed surfaces over 0.1 eV lower in 11 of 46 repeated cases (by up to 1.33 eV). Those repeats were made without any deeper search. On halides, slabs with 1.5 to 2.1 times the atoms changed 12 cases' energies by 0.076 eV on average (2.1% of their mean size), and by at most 0.22. VASP, on the same structures and where it found the same total moments, changed 26 cases' energies by 0.035 eV on average (1.3% of their mean size), and by at most 0.18. A finer k-mesh changed 24 cases' energies by 0.007 eV on average (0.2% of their mean size), and by at most 0.08.", "With two or more ligands on the atom, one search alone can miss a far lower form. ", "Molecules and crystals passed our check of the changes between like cases, against measured or tabulated enthalpies, which include the vibrations that these energies lack. r²SCAN+rVV10's mean errors, with their shares of the enthalpies' mean size, were 0.17 eV (5%) for 19 sublimations of halides, 0.10 eV (9%) for 13 gaseous dimers and adducts, 0.31 eV (33%) for 9 gas reactions that each exchange two to four F for Cl (half of it from InF₃ alone) and 0.33 eV (35%) for 4 reactions that form gaseous acetylacetonates. In the first two groups its values mostly lie above the enthalpies. On r²SCAN+rVV10's structures the four shares were 4, 8, 50 and 52% in HSE06-D3(BJ); 11, 10, 39 and 46% in rev-vdW-DF2; 43, 42, 41 and 53% in RPBE; 4, 5, 35 and 24% in ωB97M-V.", "Energies are electronic ones, extrapolated to no smearing, with no zero-point, thermal or entropy terms and no spin–orbit coupling. They hold for this slab and coverage, and the slab's size wasn't varied for this case.", "These are differences between minima. No barrier was calculated, nor any decomposition of the ligands, and each gas is the one written molecule, though some would condense or form larger ones."], "values": [{"quantity": "energy to take up the last ligand from its acid", "definition": "[the starting surface] + HI → [the surface with 1 I on its La atom and 1 Cl fewer] + HCl", "eV": {"r²SCAN+rVV10": -0.05, "HSE06-D3(BJ)": -0.18, "rev-vdW-DF2": -0.02, "RPBE": 0.04, "ωB97M-V": -0.06}, "agreement": "The 4 methods with dispersion agree on the sign, and span 0.16 eV. RPBE, without dispersion, has the opposite sign to r²SCAN+rVV10."}, {"quantity": "energy for the atom to leave with its ligands", "definition": "[the surface with 1 I on its La atom and 1 Cl fewer] → [the surface without its La atom and 3 Cl] + LaCl₂I", "eV": {"r²SCAN+rVV10": 5.0, "HSE06-D3(BJ)": 5.27, "rev-vdW-DF2": 4.58, "RPBE": 2.22, "ωB97M-V": 5.52}, "agreement": "The 4 methods with dispersion agree on the sign, and span 0.94 eV, or 19% of r²SCAN+rVV10's value. RPBE, without dispersion, has the same sign as r²SCAN+rVV10."}, {"quantity": "energy for the atom to leave as its plain halide", "definition": "[the starting surface] → [the surface without its La atom and 3 Cl] + LaCl₃", "eV": {"r²SCAN+rVV10": 4.93, "HSE06-D3(BJ)": 5.1, "rev-vdW-DF2": 4.51, "RPBE": 2.21, "ωB97M-V": 5.44}, "agreement": "The 4 methods with dispersion agree on the sign, and span 0.93 eV, or 19% of r²SCAN+rVV10's value. RPBE, without dispersion, has the same sign as r²SCAN+rVV10."}, {"quantity": "energy of the whole removal from this site", "definition": "[the starting surface] + HI → [the surface without its La atom and 3 Cl] + LaCl₂I + HCl", "eV": {"r²SCAN+rVV10": 4.95, "HSE06-D3(BJ)": 5.08, "rev-vdW-DF2": 4.57, "RPBE": 2.25, "ωB97M-V": 5.47}, "agreement": "The 4 methods with dispersion agree on the sign, and span 0.90 eV, or 18% of r²SCAN+rVV10's value. RPBE, without dispersion, has the same sign as r²SCAN+rVV10."}, {"quantity": "energy of the whole removal from the bulk crystal", "definition": "[one La atom's share of the bulk crystal] + HI → LaCl₂I + HCl", "eV": {"r²SCAN+rVV10": 3.51, "HSE06-D3(BJ)": 3.64, "rev-vdW-DF2": 3.24, "RPBE": 1.54, "ωB97M-V": 3.82}, "agreement": "The 4 methods with dispersion agree on the sign, and span 0.58 eV, or 17% of r²SCAN+rVV10's value. RPBE, without dispersion, has the same sign as r²SCAN+rVV10."}], "states": {"about": "All of these are r²SCAN+rVV10's, unless a key names another method. An atom's number is its place in the cell, and a bonded neighbour is any atom within about 1.3 times the sum of the covalent radii. A slab's gap and edges are those of the whole thin slab at its k-points, surface states and underside included, so they aren't the material's own. Where a molecule has no bound empty level, its LUMO is a state of its box. The dipole is the whole cell's, and is positive where its positive end is on top. Numbers differ from state to state. Positions are those of the reacting atom, its ligands and their bonded neighbours, or of the atoms around a vacancy, with the vacuum along +z.", "each": [{"state": "the starting surface", "formula": "La₂₄Cl₇₂", "bonded_neighbours_Å": {"La22": "8 Cl at 2.87 to 3.00"}, "bonds_that_tie_it_to_the_surface_Å": {"La22": [2.87, 2.87, 2.89, 2.93, 2.95, 2.95, 3.0, 3.0]}, "bader_charges_e": {"La22": 2.14}, "gap_eV": {"r²SCAN+rVV10": 4.34, "HSE06-D3(BJ)": 5.71}, "band_edges_from_the_vacuum_eV": {"r²SCAN+rVV10": {"highest_filled": -8.01, "lowest_empty": -3.68}, "HSE06-D3(BJ)": {"highest_filled": -8.57, "lowest_empty": -2.87}}, "dipole_e_Å": -0.01, "positions_Å": "La22 11.19 1.09 16.20; Cl56 10.42 -1.09 14.37; Cl57 13.23 -1.09 16.48; Cl65 12.98 1.09 13.88; Cl75 10.42 3.28 14.37; Cl76 13.23 3.28 16.48; Cl77 8.31 1.09 15.90; Cl85 10.32 -1.09 17.85; Cl89 10.31 3.28 17.85"}, {"state": "the surface with 1 I on its La atom and 1 Cl fewer", "formula": "La₂₄ICl₇₁", "other_starts_relaxed_by_dft_lie_higher_by_eV": [0.0, 0.21, 0.47], "bonded_neighbours_Å": {"La22": "Cl85 2.87, Cl77 2.90, Cl65 2.94, Cl56 2.94, Cl75 2.96, Cl57 2.97, Cl76 3.01, I96 3.26"}, "bonds_that_tie_it_to_the_surface_Å": {"La22": [2.87, 2.9, 2.94, 2.94, 2.96, 2.97, 3.01]}, "ligands'_bonds_to_metal_atoms_Å": ["I: I96–La20 3.26, I96–La22 3.26"], "rise_from_its_starting_place_Å": 0.01, "bader_charges_e": {"La22": 2.11, "I96": -0.62}, "gap_eV": {"r²SCAN+rVV10": 3.35, "HSE06-D3(BJ)": 4.55}, "band_edges_from_the_vacuum_eV": {"r²SCAN+rVV10": {"highest_filled": -7.08, "lowest_empty": -3.72}, "HSE06-D3(BJ)": {"highest_filled": -7.48, "lowest_empty": -2.93}}, "dipole_e_Å": -0.06, "positions_Å": "La20 11.19 5.52 16.22; La22 11.19 1.03 16.22; Cl56 10.42 -1.11 14.37; Cl57 13.23 -1.11 16.48; Cl65 12.97 1.09 13.88; Cl75 10.40 3.28 14.46; Cl76 13.19 3.28 16.47; Cl77 8.30 1.07 15.90; Cl85 10.31 -1.14 17.86; I96 10.21 3.28 18.37"}, {"state": "HI", "formula": "HI", "bonded_neighbours_Å": {"H1": "I2 1.61"}, "bader_charges_e": {"H1": -0.06, "I2": 0.06}}, {"state": "HCl", "formula": "HCl", "bonded_neighbours_Å": {"H1": "Cl2 1.28"}, "bader_charges_e": {"H1": 0.29, "Cl2": -0.29}}, {"state": "the surface without its La atom and 3 Cl", "formula": "La₂₃Cl₆₉", "other_starts_relaxed_by_dft_lie_higher_by_eV": [0.01, 0.19, 0.56], "bonded_neighbours_Å": {"Cl55": "La13 2.77, La14 2.88", "Cl73": "La21 2.77, La20 2.88", "Cl63": "La17 2.80, La16 2.80", "Cl85": "La20 2.76, La16 2.98", "Cl81": "La14 2.76, La17 2.98", "La14": "Cl81 2.76, Cl54 2.85, Cl55 2.88, Cl59 2.89, Cl82 2.90, Cl56 2.90, Cl76 2.94", "La20": "Cl85 2.76, Cl61 2.85, Cl73 2.88, Cl84 2.89, Cl68 2.89, Cl70 2.90, Cl69 2.93", "La16": "9 Cl at 2.80 to 3.09"}, "gap_eV": {"r²SCAN+rVV10": 4.16, "HSE06-D3(BJ)": 5.48}, "dipole_e_Å": 0.16, "positions_Å": "La14 18.58 9.74 15.98; La16 22.20 16.32 14.21; La20 18.58 18.67 15.98; Cl55 17.50 12.23 15.02; Cl63 20.38 14.20 14.05; Cl73 17.50 16.18 15.02; Cl81 20.50 11.62 16.61; Cl85 20.50 16.79 16.61"}, {"state": "LaCl₂I", "formula": "LaICl₂", "bonded_neighbours_Å": {"La1": "Cl3 2.57, Cl2 2.57, I4 2.97"}, "bader_charges_e": {"La1": 2.0, "Cl2": -0.68, "Cl3": -0.68, "I4": -0.65}, "homo_lumo_gap_eV": {"r²SCAN+rVV10": 3.69, "HSE06-D3(BJ)": 4.27}, "positions_Å": "La1 7.31 8.50 8.42; Cl2 9.72 8.45 9.31; Cl3 6.27 6.22 7.87; I4 6.58 10.76 6.64"}, {"state": "LaCl₃", "formula": "LaCl₃", "bonded_neighbours_Å": {"La1": "Cl3 2.58, Cl4 2.58, Cl2 2.58"}, "bader_charges_e": {"La1": 2.07, "Cl4": -0.69}}]}, "run_times": ["r²SCAN+rVV10 relaxation in our DFT code, with the learned potential PET-MAD choosing the steps, 13 runs (92 to 96 atoms): 38 to 284 s each on 16 vCPUs (AMD EPYC, Intel Xeon).", "r²SCAN+rVV10 single point in our DFT code, with a search for lower electronic states, 13 runs (92 to 96 atoms): 76 to 196 s each on 16 vCPUs (AMD EPYC, Intel Xeon, Intel Xeon 6975P-C).", "search for low forms with the learned potential PET-MAD and D3(BJ), 5 runs (92 to 96 atoms): 737 to 2,035 s each on 16 vCPUs (AMD EPYC, Intel Xeon).", "search for low forms with the learned potential PET-MAD and D3(BJ) (96 atoms): 1,406 s on 32 vCPUs (AMD EPYC).", "rev-vdW-DF2 single point in our DFT code, with a search for lower electronic states, 4 runs (92 to 96 atoms): 58 to 151 s each on 16 vCPUs (AMD EPYC, AMD EPYC 9755).", "RPBE single point in our DFT code, with a search for lower electronic states, 4 runs (92 to 96 atoms): 40 to 178 s each on 16 vCPUs (AMD EPYC, Intel Xeon Platinum 8259CL).", "HSE06-D3(BJ) single point in our DFT code, with a search for lower electronic states, 3 runs (92 to 96 atoms): 18 to 22 s each on one H200.", "ωB97M-V single point in our DFT code, with a search for lower electronic states, 2 runs (96 atoms): 46 s each on one H100.", "HSE06-D3(BJ) single point in our DFT code, with a search for lower electronic states (96 atoms): 17 s on one H100.", "search for a molecule's low forms with the learned potential OrbMol-v2, 4 runs (2 to 4 atoms): 9 to 20 s each on 8 vCPUs (AMD EPYC).", "r²SCAN+rVV10 relaxation of a molecule in our DFT code, with the learned potential OrbMol-v2 choosing the steps, 4 runs (2 to 4 atoms): 12 to 29 s each on 16 vCPUs (AMD EPYC, Intel Xeon).", "r²SCAN+rVV10 single point of a molecule in our DFT code, with a search for lower electronic states, 4 runs (2 to 4 atoms): 37 to 196 s each on 8 vCPUs (AMD EPYC, Intel Xeon).", "rev-vdW-DF2 single point of a molecule in our DFT code, with a search for lower electronic states, 4 runs (2 to 4 atoms): 21 to 42 s each on 8 vCPUs (AMD EPYC, AMD EPYC 9755).", "RPBE single point of a molecule in our DFT code, with a search for lower electronic states, 4 runs (2 to 4 atoms): 9 to 23 s each on 8 vCPUs (AMD EPYC, Intel Xeon).", "HSE06-D3(BJ) single point of a molecule in our DFT code, with a search for lower electronic states, 3 runs (2 to 4 atoms): 17 to 31 s each on 8 vCPUs (AMD EPYC).", "ωB97M-V single point of a molecule in our DFT code, with a search for lower electronic states, 3 runs (2 to 4 atoms): 60 to 90 s each on 8 vCPUs (AMD EPYC).", "ωB97M-V single point in our DFT code, with a search for lower electronic states, 2 runs (92 atoms): 45 to 48 s each on one H200.", "HSE06-D3(BJ) single point of a molecule in our DFT code, with a search for lower electronic states (4 atoms): 9 s on one H100.", "ωB97M-V single point of a molecule in our DFT code, with a search for lower electronic states (4 atoms): 13 s on one H100.", "r²SCAN+rVV10 single point of the bulk crystal in our DFT code, with a search for lower electronic states (8 atoms): 7 s on 16 vCPUs (AMD EPYC).", "rev-vdW-DF2 single point of the bulk crystal in our DFT code, with a search for lower electronic states (8 atoms): 5 s on 16 vCPUs (AMD EPYC).", "RPBE single point of the bulk crystal in our DFT code, with a search for lower electronic states (8 atoms): 5 s on 16 vCPUs (AMD EPYC).", "HSE06-D3(BJ) single point of the bulk crystal in our DFT code, with a search for lower electronic states (8 atoms): 97 s on 16 vCPUs (AMD EPYC).", "ωB97M-V single point of the bulk crystal in our DFT code, with a search for lower electronic states (8 atoms): 18 s on one H200."]}